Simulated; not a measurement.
{"formula": "K2Ca2AsP", "space_group": "P4mm", "property": "electric field gradients and quadrupole couplings", "method": {"name": "r²SCAN+rVV10", "program": "dft", "known_error": "In our tests on 74 crystals, 83 quadrupole couplings of various elements lay typically 10% from the measured ones, and within 25% four times in five, though small ones can be far off."}, "notes": ["The gradients are for atoms at rest. Vzz is the tensor's principal value of largest size. A coupling is the size of eQVzz/h, for the isotope's tabulated quadrupole moment Q (Stone, IAEA, INDC(NDS)-0833, 2021). A site's number counts its element's sites in the structure's order.", "The remaining notes are on the crystal's structure and ground state.", "The gap in r²SCAN+rVV10 is typically 20 to 30% too narrow, by our tests."], "structure": {"cell": {"a": 5.028, "c": 7.541}, "sites": [["K", "1a", 0, 0, 0], ["K", "1b", 0.5, 0.5, 0.2468], ["Ca", "2c", 0.5, 0, 0.6295], ["As", "1a", 0, 0, 0.4303], ["P", "1b", 0.5, 0.5, 0.8143]], "relaxed_in": "r²SCAN+rVV10", "starting_structure": "a calculated one from the Open Quantum Materials Database"}, "values": {"sites": {"K1": {"Vzz_1e21_V_per_m2": -1.1, "asymmetry": 0.0, "isotope": "39K", "quadrupole_coupling_size_MHz": 1.6, "highest_NQR_line_MHz": 0.801}, "K2": {"Vzz_1e21_V_per_m2": -0.99, "asymmetry": 0.0, "isotope": "39K", "quadrupole_coupling_size_MHz": 1.44, "highest_NQR_line_MHz": 0.722}, "Ca": {"Vzz_1e21_V_per_m2": 2.09, "asymmetry": 0.39, "isotope": "43Ca", "quadrupole_coupling_size_MHz": 2.06, "highest_NQR_line_MHz": 0.435}, "As": {"Vzz_1e21_V_per_m2": 3.49, "asymmetry": 0.0, "Vzz_axis": "along c (towards a neighbouring K)", "isotope": "75As", "quadrupole_coupling_size_MHz": 26.2, "highest_NQR_line_MHz": 13.1}, "P": {"Vzz_1e21_V_per_m2": 1.26, "asymmetry": 0.0}}}, "ground_state": {"method": "r²SCAN+rVV10", "program": "dft", "energy_above_hull_meV_per_atom": 1, "magnetic_order": "none"}, "notes_on_the_results": {"notes": ["By Löwdin's projections, As's p orbital along the axis of Vzz holds 1.48 electrons, and the two across it 1.51 each on average. These counts move charge from anions to cations, so they compare only between sites with like neighbours, and to about 0.03 electron. In our tests an imbalance of under 0.2 electron followed the gradient poorly."]}, "run_times": {"this_property": ["r²SCAN+rVV10 single point with electric field gradients (6 atoms, 192 k-points): 17 s on 4 vCPUs (Intel Xeon).", "r²SCAN+rVV10 single point (6 atoms, 192 k-points): 23 s on 4 vCPUs (Intel Xeon).", "Together these used 2.7 vCPU-minutes."]}}